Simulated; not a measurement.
{"formula": "ZrNi4Ga", "space_group": "F-43m", "property": "electric field gradients and quadrupole couplings", "method": {"name": "r²SCAN", "program": "our DFT code", "known_error": "In our tests on 74 crystals, 83 quadrupole couplings of various elements lay typically 10% from the measured ones, and within 25% four times in five, though small ones can be far off."}, "notes": ["The gradients are for atoms at rest. Vzz is the tensor's principal value of largest size. A coupling is the size of eQVzz/h, for the isotope's tabulated quadrupole moment Q (Stone, IAEA, INDC(NDS)-0833, 2021).", "The gradient at Ni is less sure than the known error says. In our repeats of gradients over 0.3 × 10²¹ V/m² that passed our other checks, our DFT code's and VASP's sizes differed by over a quarter at 17 of 48 sites of Ni and 12 of 44 of Ir, against 4% of all others."], "values": {"sites": {"Zr": {"Vzz_1e21_V_per_m2": 0.0}, "Ni": {"Vzz_1e21_V_per_m2": -5.2, "asymmetry": 0.0, "Vzz_axis": "along ⟨111⟩", "isotope": "61Ni", "quadrupole_coupling_size_MHz": 20.4, "highest_NQR_line_MHz": 10.2}, "Ga": {"Vzz_1e21_V_per_m2": 0.0}}}, "structure": {"cell": {"a": 6.73}, "sites": [["Zr", "4a", 0, 0, 0], ["Ni", "16e", 0.6244, 0.6244, 0.6244], ["Ga", "4c", 0.25, 0.25, 0.25]], "relaxed_in": "r²SCAN", "starting_structure": "a calculated one from the Alexandria database"}, "ground_state": {"method": "r²SCAN", "program": "our DFT code", "energy_above_hull_meV_per_atom": 36, "magnetic_order": "none"}, "notes_on_the_results": {"notes": ["Among the atoms of Ni, Vzz lies along 4 different directions.", "By Löwdin's projections, Ni's d orbitals hold 8.84 electrons, and dxy + dx²−y² − (dxz + dyz)/2 − dz² is +0.03, with z along the axis of Vzz. These counts move charge from anions to cations, so they compare only between sites with like neighbours, and to about 0.03 electron. A positive imbalance makes Vzz more positive, but uneven p orbitals, which aren't counted, often outweigh it."]}, "run_times": {"this_property": ["Our DFT code, r²SCAN single point with electric field gradients, 2 runs (6 atoms): 20 s (14×14×14 k-mesh) and 29 s (17×17×17 k-mesh) on 4 vCPUs (AMD EPYC).", "Our DFT code, r²SCAN single point (6 atoms, 11×11×11 k-mesh): 13 s on 4 vCPUs (AMD EPYC).", "Together these used 4.1 vCPU-minutes."]}}